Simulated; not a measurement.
{"formula": "LaNiAs2", "space_group": "P4/nmm", "property": "plasma frequency and Fermi velocity", "method": {"name": "r²SCAN", "program": "The DFT code and BoltzTraP2 26.3.1", "known_error": "In our tests on 28 metals, its plasma frequencies missed the measured ones by 13% in the median and were mostly too high, most of all in the magnets Fe and FeSn, at 1.7 and 2.6 times the measured."}, "notes": ["BoltzTraP2 interpolated the bands from 5484 irreducible k-points. The sums over the Fermi surface are at 300 K, without spin–orbit coupling. The plasma frequency is Drude's, unscreened. All electrons are taken to have one mean free path λ, which isn't calculated. Correlations that make electrons heavier are left out."], "caution": "The crystal's structure or ground state is in some doubt; see the notes after the results.", "values": {"plasma_frequency_eV": 3.82, "rms_fermi_velocity_1e5_m_per_s": 3.57, "resistivity_times_mean_free_path_1e-16_ohm_m2": 14.7, "lowest_plasma_frequency_eV": 1.82, "highest_plasma_frequency_eV": 4.49, "resistivity_times_mean_free_path_along_best_axis_1e-16_ohm_m2": 10.9, "resistivity_times_mean_free_path_along_worst_axis_1e-16_ohm_m2": 48.8}, "structure": {"origin_choice": 2, "cell": {"a": 4.015, "c": 10.151}, "sites": [["La", "2c", 0.25, 0.25, 0.2591], ["Ni", "2a", 0.75, 0.25, 0], ["As", "2b", 0.75, 0.25, 0.5], ["As", "2c", 0.25, 0.25, 0.877]], "relaxed_in": "r²SCAN", "starting_structure": "a calculated one from the Alexandria database"}, "ground_state": {"method": "r²SCAN", "program": "dft", "energy_above_hull_meV_per_atom": 71, "magnetic_order": "none"}, "notes_on_the_results": {"notes": ["The plasma frequency is 4.49 eV in the ab plane and 1.82 along c, with a root mean square of 3.82. On their own k-mesh, these sums have 0.90 states per eV and atom at the Fermi level.", "The resistivity times λ is 10.9 × 10⁻¹⁶ Ω m² in the ab plane and 48.8 along c, with a harmonic mean of 14.7.", "The remaining notes are on the crystal's structure and ground state.", "Another structure of this formula, one from Alexandria in space group I-4m2, lies 28 meV per atom below the crystal."]}, "run_times": {"this_property": ["r²SCAN single point with band energies, 2 runs (8 atoms, 256 k-points): 12 s (bands at 56 k-points) and 14 s (bands at 135 k-points) on 4 vCPUs (Intel Xeon).", "r²SCAN single point with band energies, 13 runs (8 atoms, 256 k-points): from 10 s (bands at 315 k-points) to 29 s (bands at 1,371 k-points) on 16 vCPUs (Intel Xeon), summing to 4.0 min.", "BoltzTraP2, band interpolation and Boltzmann transport, 5 runs (8 atoms, 6 bands): from 5 s (315 irreducible k-points) to 31 s (2,023 irreducible k-points) on 4 vCPUs (Intel Xeon), summing to 62 s.", "BoltzTraP2, band interpolation and Boltzmann transport (8 atoms, 6 bands, 5,484 irreducible k-points): 2.5 min on 32 vCPUs (Intel Xeon).", "Together these used 2.5 vCPU-hours."]}}